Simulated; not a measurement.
{"formula": "Ag3AsS3", "space_group": "R3c", "property": "effective masses", "method": {"name": "r²SCAN without spin–orbit coupling or phonons, as the bare bands' conductivity masses, averaged over each edge's carriers at 300 K", "program": "The DFT code and BoltzTraP2 26.3.1", "known_error": "In our tests against HSE06 with spin–orbit coupling, r²SCAN's mean masses were 8% off for the electrons of 12 semiconductors and 13% off for the holes of nine, which were mostly too light."}, "notes": ["A carrier's mass is the harmonic mean over directions.", "The distance to the next band is the least at one k-point, among the states within 0.1 eV of the edge.", "Coordinates of k are in the reciprocal axes of the conventional cell.", "The remaining notes are on the crystal's structure and ground state.", "r²SCAN puts Cu's and Ag's filled d levels too high, so such a compound's gap is typically 0.6 to 1.1 eV too narrow, and can close."], "structure": {"cell": {"a": 10.733, "c": 9.14}, "sites": [["Ag", "18b", 0.0373, 0.4128, 0], ["As", "6a", 0, 0, 0.1171], ["S", "18b", 0.2155, 0.0997, 0.9974]], "relaxed_in": "r²SCAN", "starting_structure": "a measured one from the Crystallography Open Database"}, "values": {"electron_mass_mₑ": 0.52, "electron_masses_by_direction_mₑ": {"in the ab plane": 0.49, "along c": 0.6}, "electron_density_of_states_mass_mₑ": 1.1, "effective_density_of_conduction_states_at_300_K_per_cm3": 2.9e+19, "conduction_bottom_at": "zone-boundary point k = (0.5, 0.5, 0)", "distance_to_the_next_conduction_band_eV": 0.46, "hole_mass_mₑ": 0.57, "hole_masses_by_direction_mₑ": {"in the ab plane": 0.46, "along c": 1.1}, "hole_density_of_states_mass_mₑ": 0.6, "effective_density_of_valence_states_at_300_K_per_cm3": 1.2e+19, "valence_top_at": "Γ", "distance_to_the_next_valence_band_eV": 1.18}, "ground_state": {"method": "r²SCAN", "program": "dft", "energy_above_hull_meV_per_atom": 0, "magnetic_order": "none"}, "run_times": {"this_property": ["r²SCAN single point with band energies, 2 runs (14 atoms, 54 k-points): 25 s (bands at 29 k-points) and 31 s (bands at 39 k-points) on 4 vCPUs (AMD EPYC).", "r²SCAN single point with band energies, 4 runs (14 atoms, 54 k-points): from 79 s (bands at 257 k-points) to 91 s (bands at 169 k-points) on 16 vCPUs, summing to 5.8 min.", "BoltzTraP2, band interpolation and Boltzmann transport (14 atoms, 3 bands, 454 irreducible k-points): 10 s on 4 vCPUs (Intel Xeon).", "Together these used 97 vCPU-minutes."]}}